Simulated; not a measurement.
{"formula": "Th2Cr2C3", "space_group": "C2/m", "property": "magnetic ground state among collinear orders", "method": {"name": "r²SCAN", "program": "dft", "known_error": "On metals of V to Ni other than oxides and halides in our tests, it told rightly whether a magnet has a net moment or is an antiferromagnet in 82 of 96, made strong magnets' net moments 14% too large on average, and gave moments to 13 of 22 that have no magnetic order. Its competing phases and elements may have used any of our builds. Put on one zero, their energies agreed within 0.13 meV per atom in nine of ten, but about one magnetic run in fifty ended in another state."}, "notes": ["The moments are spins alone, and a site's is that within a sphere whose radius is about 0.4 of its atom's shortest bond.", "A label such as C2 counts that element's sites, in the structure's order.", "The values with spin–orbit coupling rest on a further run, with no atom moved and the spins started along c. All the others leave it out.", "r²SCAN puts the magnetic metals Cr, Fe and Co too low in energy beside many of their compounds, so one that has been made can seem unstable, most of all where that element is among its competing phases.", "Plain r²SCAN's moments in the antiferromagnetic metals that we tested were about right where the measured ones are large, but 1 to 2 μB too high where those are about 2 μB or less. Plain r²SCAN also gives moments, small or large, to many metals that have no magnetic order."], "caution": "Some of these results are doubtful; see the notes after them.", "structure": {"cell": {"a": 11.842, "b": 3.439, "c": 5.688, "beta": 116.37}, "sites": [["Th", "4i", 0.398, 0, 0.1846], ["Cr", "4i", 0.1651, 0, 0.3276], ["C", "2a", 0, 0, 0], ["C", "4i", 0.2529, 0, 0.7187]], "relaxed_in": "r²SCAN", "starting_structure": "a calculated one from the Alexandria database"}, "values": {"magnetic_order": "antiferromagnetic", "kind_of_order_is_decided_in_this_method": true, "net_moment_μB_per_formula_unit": 0.0, "site_moments_μB": {"Cr": [1.31, -1.31], "C2": [0.05, -0.05]}, "with_spin_orbit": {"sizes_of_spin_moments_μB": {"Cr": 1.31}}, "without_it_on_the_same_k_points": {"sizes_of_spin_moments_μB": {"Cr": 1.31}}, "list_of_orders": [{"order": "the ground state's order (spins opposed in all of the Cr–Cr pairs at 2.67 Å, all at 3.97 Å and none at 5.08 Å)", "energy_meV_per_magnetic_atom": -55}, {"order": "spins opposed in all of the Cr–Cr pairs at 2.67 Å, all at 3.97 Å and all at 5.08 Å", "energy_meV_per_magnetic_atom": -44}, {"order": "spins opposed in all of the Cr–Cr pairs at 2.67 Å, none at 3.97 Å and none at 5.08 Å", "energy_meV_per_magnetic_atom": -42}, {"order": "spins opposed in all of the Cr–Cr pairs at 2.67 Å, none at 3.97 Å and all at 5.08 Å (1.0 μB on Cr)", "energy_meV_per_magnetic_atom": -37}, {"order": "parallel spins (0.4 μB on Cr)", "energy_meV_per_magnetic_atom": 0}]}, "ground_state": {"method": "r²SCAN", "program": "dft", "energy_above_hull_meV_per_atom": 45}, "notes_on_the_results": {"notes": ["By their coarse meshes of k-points, the list's energies can be several meV off.", "Spins are opposed in all of the Cr–Cr pairs at 2.71 Å and in none at 3.44 Å.", "This is the lowest state found from 19 collinear starts. The list's distances and energies, per Cr, are from rougher runs with fewer k-points, on the structure relaxed from parallel spins. With the two compared states relaxed and with the full k-points, this state lies 72 meV per Cr below parallel spins. The list leaves out further states, from −10.9 up."]}}